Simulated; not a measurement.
{"formula": "Ba2N2Te", "space_group": "C2/c", "property": "magnetic ordering temperature, exchange couplings and magnons", "method": {"name": "r²SCAN linear response, with a classical Monte Carlo", "program": "The DFT code and UppASD 6.0.2", "known_error": "Our tests had too few crystals with such spins to give its error."}, "notes": ["The spins are turned slightly, with all the electrons free to relax, and the energy is mapped on E = −Σ J e·e over pairs of unit vectors, so a positive J favours parallel spins.", "The response is on a k-mesh of 60 points, with 212 empty bands and a smearing of 0.05 eV.", "The Curie–Weiss temperature is much rougher than an ordering temperature, and can have the wrong sign where couplings compete.", "With the same couplings, quantum spins S would have mean-field and Curie–Weiss temperatures (S + 1)/S times as large as these classical ones.", "The values leave out spin–orbit coupling.", "The remaining notes are on the crystal's structure and ground state.", "r²SCAN+rVV10 can choose the wrong magnetic order, or give one to a crystal that really has none."], "caution": "Some of these results are doubtful; see the notes after them.", "values": {"neel_temperature_K": null}, "structure": {"cell": {"a": 15.527, "b": 4.64, "c": 7.941, "beta": 101.88}, "sites": [["Ba", "8f", 0.1413, 0.2161, 0.1394], ["N", "8f", 0.2312, 0.3524, 0.5263], ["Te", "4e", 0, 0.7195, 0.25]], "relaxed_in": "r²SCAN+rVV10", "starting_structure": "a calculated one from the Alexandria database"}, "ground_state": {"method": "r²SCAN+rVV10", "program": "dft", "energy_above_hull_meV_per_atom": 78, "magnetic_order": "antiferromagnetic"}, "notes_on_the_results": {"notes": ["None of the figures below is given as a value, since its spins lie on molecules or small clusters, whose atoms turn together, and the model takes each atom for a spin of its own.", "In this calculation it is an insulator. Its spins are N 0.79 μB, with what they induce around them.", "The chief couplings in meV, each with the first atom's number of such neighbours and how their spins lie: N–N +222.5 (1 at 1.23 Å, parallel), −8.2 (1 at 3.77 Å, opposed), −0.8 (1 at 4.18 Å, parallel), −0.3 (1 at 4.18 Å, opposed), −10.3 (2 at 4.64 Å, opposed), −11.8 (1 at 5.64 Å, opposed), +1.0 (2 at 9.28 Å, parallel), 0.0 (3 at 9.28 Å, 83% opposed).", "All of one atom's couplings add up to: N +266 meV. In such a sum each counts as positive where it favours this order. The model fades them out between 7 and 14 Å, and each sum is of the faded ones, though the chief couplings are given whole. In the model, parallel spins lie 44 meV per spin above this order, with the structure held.", "This order isn't quite stable in the model, but cooling it in UppASD finds nothing that is lower by a thousandth of its energy.", "In a classical Monte Carlo (UppASD) it orders at 20 K, against 1030 K in mean field. Many other orders have almost the same energy, and the order in which the simulated sample began may only be frozen in, so the Monte Carlo's figure is an upper bound. The Curie–Weiss temperature is +690 K for these classical spins.", "Magnons, by UppASD's linear spin-wave theory without anisotropy: their band is 1240 meV wide, and long waves travel at 22 km/s in the fastest direction. The long waves' speed in the slowest direction couldn't be settled. But the long waves depend too much on distant couplings for that to be given as a value. The highest magnons lie above this calculation's gap of about 0.66 eV, though the theory assumes that they lie far below the electrons' own excitations. So their bandwidth may be far too high.", "The remaining notes are on the crystal's structure and ground state.", "In its magnetic order, a distortion shifts atoms by up to 0.01 Å, which is averaged out in the structure that is given.", "Where a spin is spread over several atoms, as here, the gap in r²SCAN+rVV10 was typically about half of HSE06's in our tests."]}, "run_times": {"this_property": ["r²SCAN single point (20 atoms, 36 k-points, spin-polarised, light settings): 21 s on 16 vCPUs (Intel Xeon).", "r²SCAN single point with exchange couplings (20 atoms, 60 k-points, spin-polarised): 30 min on 32 vCPUs (Intel Xeon).", "UppASD, classical Heisenberg Monte Carlo temperature scan with the model's ground state and spin waves (8 spins and 672 couplings per cell, supercells of some thousands of spins): 28 s on 16 vCPUs (AMD EPYC).", "Together these used 16 vCPU-hours."]}}